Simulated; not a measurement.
{"formula": "ZrTiMo", "space_group": "Imma", "property": "electric field gradients and quadrupole couplings", "method": {"name": "r²SCAN", "program": "dft", "known_error": "In our tests on 74 crystals, 83 quadrupole couplings of various elements lay typically 10% from the measured ones, and within 25% four times in five, though small ones can be far off."}, "notes": ["The gradients are for atoms at rest. Vzz is the tensor's principal value of largest size. A coupling is the size of eQVzz/h, for the isotope's tabulated quadrupole moment Q (Stone, IAEA, INDC(NDS)-0833, 2021)."], "caution": "Some of these results are doubtful; see the notes after them.", "values": {"sites": {"Zr": {"Vzz_1e21_V_per_m2": 4.13, "asymmetry": 0.97, "isotope": "91Zr", "quadrupole_coupling_size_MHz": 17.6, "highest_NQR_line_MHz": 4.67}, "Ti": {"Vzz_1e21_V_per_m2": 2.4, "asymmetry": 0.85, "Vzz_axis": "along a", "isotope": "49Ti", "quadrupole_coupling_size_MHz": 14.3, "highest_NQR_line_MHz": 2.83}, "Mo": {"Vzz_1e21_V_per_m2": 10.3, "asymmetry": 1.0, "isotope": "95Mo", "quadrupole_coupling_size_MHz": 5.5, "highest_NQR_line_MHz": 1.46}}}, "structure": {"cell": {"a": 5.158, "b": 5.723, "c": 7.51}, "sites": [["Zr", "4e", 0, 0.25, 0.6231], ["Ti", "4a", 0, 0, 0], ["Mo", "4c", 0.25, 0.25, 0.25]], "relaxed_in": "r²SCAN", "starting_structure": "a calculated one, made by putting other elements into a structure from the Materials Project or the Crystallography Open Database and relaxing it with the learned potential PET-OMat"}, "ground_state": {"method": "r²SCAN", "program": "dft", "energy_above_hull_meV_per_atom": 22, "magnetic_order": "none"}, "notes_on_the_results": {"notes": ["At Zr and Mo, a coarser mesh of k-points may change the gradient by up to a quarter, or by 0.04 × 10²¹ V/m² where it is small.", "Where the asymmetry is near 1, Vzz's sign and axis say little."]}, "run_times": {"this_property": ["r²SCAN single point with electric field gradients (6 atoms, 3,888 k-points): 21 s on 16 vCPUs (AMD EPYC).", "r²SCAN single point with electric field gradients (6 atoms, 1,728 k-points): 28 s on 4 vCPUs (AMD EPYC).", "Together these used 7.5 vCPU-minutes."]}}